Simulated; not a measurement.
{"material": "amorphous InGaZnO₄", "defect": "N in place of O", "method": "These results are calculated by density functional theory, in the hybrid HSE06 unless a key names another functional. The film is modelled by 6 periodic cells, with no surface, which were chosen from 8 for a low energy and a wide gap. First the learned potential PET-MAD-S 1.6 quenched them from the melt at about 60 K/ps, with springs to keep hot anions from pairing. r²SCAN then aged each by keeping whichever of over 100 local disturbances lowered it, and r²SCAN+rVV10 relaxed it to zero stress. Plain r²SCAN then relaxed its atoms once more. Each site is a random O atom of a cell. The film only relaxes about the defect, and isn't melted or annealed with it, so an impurity that was there during growth may be bonded otherwise. Our plane-wave PAW DFT code relaxed each charge at fixed volume and spin, first in r²SCAN (500 eV) from distorted starts and from the neighbouring charges' structures, and then in HSE06 (450 eV) from the best of those, at the k-point (¼, ¼, ¼), with Γ too for the band edges. Spin–orbit coupling and zero-point motion are left out. Charged cells have Kumagai and Oba's correction, and vertical levels that of Gake et al., both in our own code, with the film's dielectric constants from perturbation theory in r²SCAN, at Γ in one to three of its cells.", "known_error": "In our tests, mostly on vacancies, H and main-group guests in oxides and nitrides, a site's thermodynamic level in HSE06 moved by 0.05 eV in VASP at the same structures (root mean square), by 0.2 in a cell four times as large, and by 0.2 with 60% more starts, which moved a mean of six sites by 0.1. Most hardly moved, and a few by 1 eV or more. Those starts moved HSE06's vertical levels by 0.4 eV, and formation energies in both HSE06 and r²SCAN by 0.2, apart from two sites in Si₃N₄. Where we compared them, HSE06's gaps of such cells lay from about 1.5 eV under measured ones (SiO₂ and AlN) to about 1 over (Nb₂O₅), so whether a level near an edge is in a real film's gap isn't settled.", "check_against_measurements": "In HSE06, eleven vertical levels in amorphous oxides were 0.9 eV from measured absorption, photoemission and detrapping energies (root mean square), which misses our bar of 0.6, though an absorption also has the attraction that these leave out. The error in a change was 1.2 eV, against 2.1 for predicting none. HSE06's thermodynamic levels in two silicate glasses failed against redox potentials in melts: under 80% of pairs were in order, and changes were worse than predicting none. A melt compensates each charge and these cells don't, and the errors follow the defect's charge, by about 1 eV for each unit.", "definitions": "A level is the Fermi level at which two relaxed charges are equal in energy, whatever barrier lies between them. A vertical level keeps the atoms of its first charge, and has no attraction between electron and hole. Each method's edges are its own highest filled and lowest empty levels of the same cell with nothing added. They can be tail states, and they and the film's own traps can lie on the miscoordinated atoms that a fast quench leaves. U is the level at which a charge gains an electron less that at which it loses one. It is given only at sites where every carrier is on or beside the defect, so its mean needn't be the difference of the mean levels. A carrier counts as spread if under about half of it lies in a sphere of 15 atoms' volume. So small a cell can't hold a shallow, hydrogen-like state. A state with no unpaired electron is spin-restricted. Each method has its own state of each charge, which is the lowest that it found, except that one with a spread carrier has to be 0.7 eV lower to count, and one with a carrier trapped elsewhere 0.5 eV. Charges that weren't tried can be lower, as the film itself can trap further carriers. A bond is any contact within 0.45 Å of the covalent radii's sum that no third atom bridges at over 80°. Formation energies have the Fermi level at the method's own valence edge, and exchange atoms with N₂ molecules and O₂ molecules. They leave out what the glass itself gained, where undoing the defect shows a gain. An atom's spin or share is that in its Voronoi cell.", "charges_tried": ["+1", "0", "−1"], "site": "5 of 6", "place_angstrom": [5.98, 4.92, 0.96], "bonds_of_the_O_that_was_there_in_r2scan": "Zn at 1.98, Zn at 1.99, Zn at 2.08, In at 2.15 Å", "the_host_cells_atoms_by_number_of_bonds_in_r2scan": {"Ga": {"4": 8, "5": 6, "6": 1}, "In": {"5": 9, "6": 6}, "O": {"3": 26, "4": 33, "5": 1}, "Zn": {"4": 9, "5": 6}}, "structure_before_relaxing_made_from_the_r2scan_host": {"lattice_angstrom": [[10.6, -0.059, 0.395], [-0.066, 11.175, 0.141], [0.393, 0.138, 10.858]], "positions_angstrom": {"Ga1": [1.38, 1.58, 4.5], "Ga2": [7.53, 7.0, 7.79], "Ga3": [9.62, 3.79, 11.62], "Ga4": [6.83, 8.03, 1.94], "Ga5": [9.24, 5.79, 5.77], "Ga6": [1.79, 3.6, 10.09], "Ga7": [7.7, 9.01, 9.91], "Ga8": [8.9, 9.95, 2.84], "Ga9": [10.63, 9.94, 10.48], "Ga10": [6.16, 10.02, 4.34], "Ga11": [10.18, 0.3, 7.82], "Ga12": [4.55, 5.73, 8.02], "Ga13": [0.6, 0.94, 1.08], "Ga14": [3.79, 7.86, 2.95], "Ga15": [2.96, 10.73, 3.1], "In16": [4.74, 8.88, 8.29], "In17": [4.04, 1.18, 6.01], "In18": [5.61, 6.95, 5.17], "In19": [6.97, 5.19, 2.85], "In20": [2.23, 6.42, 6.03], "In21": [8.05, 1.34, 9.71], "In22": [6.56, 4.03, 5.97], "In23": [4.73, 2.64, 8.94], "In24": [10.04, 5.07, 8.82], "In25": [2.7, 0.05, 8.93], "In26": [8.59, 1.82, 3.44], "In27": [10.65, 8.45, 7.77], "In28": [0.81, 7.82, 3.64], "In29": [9.82, 7.12, 0.9], "In30": [0.23, 4.5, 3.02], "O31": [0.6, 2.84, 11.37], "O32": [8.21, 6.08, 9.19], "O33": [2.21, 4.14, 2.46], "O34": [0.51, 6.43, 2.05], "O35": [2.48, 11.25, 4.87], "O36": [0.88, 3.6, 8.49], "O37": [1.32, 8.24, 10.39], "O38": [10.33, 5.34, 10.89], "O39": [8.12, 6.76, 2.06], "O40": [5.58, 7.15, 3.04], "O41": [2.74, 2.77, 5.14], "O42": [0.54, 1.57, 6.31], "O43": [2.83, 6.67, 3.99], "O44": [5.39, 4.55, 9.18], "O45": [3.86, 10.44, 7.25], "O46": [8.47, 1.33, 7.61], "O47": [1.84, 1.09, 2.49], "O48": [6.68, 8.7, 5.5], "O49": [3.15, 2.37, 10.46], "O50": [8.86, 3.96, 2.55], "O51": [7.97, 11.05, 4.67], "O52": [1.2, -0.35, -0.07], "O53": [6.78, 8.56, 8.34], "O54": [3.13, 1.77, 7.86], "O55": [9.65, 8.81, 4.06], "O56": [5.58, 0.54, 4.77], "O57": [8.51, 3.34, 10.25], "O58": [6.19, 5.92, 7.02], "O59": [2.16, 9.14, 2.52], "O60": [5.65, 2.38, 6.96], "O61": [4.06, 10.01, 10.06], "O62": [4.07, 7.58, 6.56], "O63": [4.29, 9.35, 4.07], "O64": [10.51, 2.56, 4.36], "O65": [3.48, 7.29, 1.2], "O66": [7.12, 10.67, 10.28], "O67": [7.86, 2.65, 5.19], "O68": [10.95, 5.73, 5.14], "O69": [9.68, 0.44, 2.34], "O70": [9.35, 9.18, 1.2], "O71": [4.34, 11.2, 1.99], "O72": [1.4, 8.38, 5.66], "O73": [4.21, 7.08, 9.25], "O74": [0.95, 6.62, 7.83], "O75": [9.0, 7.33, 6.73], "O76": [7.11, 1.85, 1.99], "O77": [5.32, 4.84, 4.45], "O78": [6.61, 8.07, 11.09], "O79": [1.01, 10.21, 8.31], "O80": [9.51, 10.02, 7.08], "O81": [9.87, 11.61, 9.85], "O82": [7.02, 9.69, 2.68], "O83": [9.47, 8.56, 9.65], "O84": [2.6, 5.19, 10.42], "O85": [4.55, 2.83, 2.53], "O86": [6.02, 1.85, 10.33], "O87": [9.13, 4.42, 7.02], "O88": [7.72, 5.6, 4.8], "O89": [3.25, 4.88, 7.04], "Zn90": [2.38, 8.95, 0.52], "Zn91": [7.26, 0.97, 6.08], "Zn92": [7.14, 4.77, 10.0], "Zn93": [3.66, 4.05, 3.83], "Zn94": [3.07, 9.4, 5.75], "Zn95": [8.57, 9.28, 5.63], "Zn96": [1.99, 3.18, 6.99], "Zn97": [5.28, 6.62, 10.97], "Zn98": [5.12, -0.26, 0.12], "Zn99": [5.55, 1.21, 2.92], "Zn100": [2.28, 5.76, 1.36], "Zn101": [5.82, 2.95, 1.01], "Zn102": [2.97, 2.49, 1.53], "Zn103": [9.54, 2.65, 6.36], "Zn104": [2.14, 6.77, 9.43], "N105": [5.98, 4.92, 0.96]}}, "gap_in_hse06_ev": 2.5, "gap_in_r2scan_ev": 1.34, "levels": [{"charges": "+1/0", "above_valence_edge_in_hse06_ev": 1.34, "below_conduction_edge_in_hse06_ev": 1.17, "above_valence_edge_in_r2scan_ev": 0.21}, {"charges": "0/−1", "above_valence_edge_in_hse06_ev": 1.74, "below_conduction_edge_in_hse06_ev": 0.76, "above_valence_edge_in_r2scan_ev": 0.94}], "vertical_levels": [{"from_charge": "0", "to_charge": "−1", "above_valence_edge_in_hse06_ev": 2.82, "below_conduction_edge_in_hse06_ev": -0.32, "notes_on_hse06": ["Here it lies within the conduction band."]}, {"from_charge": "−1", "to_charge": "0", "above_valence_edge_in_hse06_ev": 0.72, "below_conduction_edge_in_hse06_ev": 1.79}], "u_by_charge_in_hse06_ev": {"0": 0.4}, "states_in_hse06": [{"charge": "+1", "unpaired_electrons": 0, "carriers": "on or beside the defect", "lowest_of_the_charges_tried_at_fermi_levels": "below 1.34 eV", "formation_energy_in_hse06_ev": 3.04, "formation_energy_in_r2scan_ev": 4.04, "correction_included_in_hse06_ev": 0.11, "bonds_of_the_added_N": "O at 1.50, Zn at 1.94, Zn at 1.97, Zn at 2.02 Å", "new_bonds_between_anions": ["O44–N105 at 1.50 Å"], "other_minima": [{"uncorrected_energy_over_this_in_hse06_ev": 0.58, "unpaired_electrons": 2, "carriers": "some trapped elsewhere in the film"}], "unpaired_electrons_tried_in_either_method": [0, 2], "starts": {"HSE06": 3, "r²SCAN": 14}, "largest_force_ev_per_angstrom": 0.007, "relaxed_positions_of_atoms_that_moved_over_0.15_angstrom": {"Ga1": [1.43, 1.56, 4.66], "Ga4": [6.73, 7.72, 1.99], "Ga12": [4.53, 5.87, 7.91], "In18": [5.79, 6.87, 5.15], "In19": [7.19, 4.54, 3.18], "In22": [6.74, 4.01, 6.25], "In26": [8.75, 1.74, 3.49], "In29": [9.81, 6.98, 1.05], "In30": [0.38, 4.45, 3.2], "O39": [7.75, 6.14, 1.76], "O40": [5.44, 7.04, 3.09], "O50": [9.21, 3.87, 2.65], "O51": [7.96, 11.03, 4.48], "O57": [8.36, 3.2, 10.6], "O62": [4.17, 7.44, 6.52], "O64": [10.59, 2.44, 4.45], "O65": [3.38, 7.39, 1.23], "O66": [7.17, 10.67, 10.48], "O68": [10.99, 5.62, 5.3], "O69": [9.59, 0.37, 2.16], "O70": [9.19, 8.98, 1.16], "O71": [4.49, 11.27, 2.11], "O73": [4.04, 7.17, 9.15], "O76": [7.09, 2.53, 2.42], "O77": [5.48, 4.67, 4.6], "O78": [6.67, 7.88, 11.07], "O80": [9.66, 10.08, 6.86], "O82": [6.98, 9.4, 2.69], "O83": [9.4, 8.66, 9.5], "O84": [2.46, 5.28, 10.48], "O85": [4.61, 3.03, 2.31], "Zn92": [7.47, 5.68, 10.77], "Zn97": [4.96, 6.72, 10.85], "Zn99": [5.53, 1.47, 2.97], "Zn101": [5.9, 3.11, 0.71], "N105": [5.27, 4.79, -0.23]}}, {"charge": "0", "unpaired_electrons": 1, "carriers": "on or beside the defect", "lowest_of_the_charges_tried_at_fermi_levels": "above 1.34 eV and below 1.74 eV", "formation_energy_in_hse06_ev": 4.38, "formation_energy_in_r2scan_ev": 4.25, "bonds_of_the_added_N": "Zn at 2.04, Zn at 2.06, Zn at 2.07, In at 2.18 Å", "atoms_with_most_spin": [{"atom": "N105", "spin": 0.85}], "other_minima": [{"uncorrected_energy_over_this_in_hse06_ev": 1.63, "unpaired_electrons": 1, "carriers": "some spread over the cell"}], "unpaired_electrons_tried_in_either_method": [1], "starts": {"HSE06": 2, "r²SCAN": 13}, "largest_force_ev_per_angstrom": 0.018, "relaxed_positions_of_atoms_that_moved_over_0.15_angstrom": {"O44": [5.37, 4.49, 9.04], "Zn101": [5.99, 2.93, 0.98]}}, {"charge": "−1", "unpaired_electrons": 0, "lowest_of_the_charges_tried_at_fermi_levels": "above 1.74 eV", "formation_energy_in_hse06_ev": 6.12, "formation_energy_in_r2scan_ev": 5.19, "correction_included_in_hse06_ev": 0.13, "bonds_of_the_added_N": "Zn at 1.93, Zn at 1.94, Zn at 1.98, In at 2.09 Å", "unpaired_electrons_tried_in_either_method": [0], "starts": {"HSE06": 1, "r²SCAN": 8}, "largest_force_ev_per_angstrom": 0.044, "relaxed_positions_of_atoms_that_moved_over_0.15_angstrom": {"O44": [5.46, 4.48, 9.06], "O85": [4.5, 2.7, 2.61], "Zn97": [5.33, 6.57, 11.1]}}]}